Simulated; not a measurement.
{"formula": "Li2CuH3", "space_group": "C2/c", "property": "Bader charges", "method": {"name": "r²SCAN, with Bader's analysis of the density", "program": "our DFT code", "known_error": "In our tests on over 100 crystals, our DFT code's and VASP's mean charges of an element differed by 0.01 e in the median, and by about 0.3 e at most, in perchlorates, where our DFT code's match a calculation with all the electrons."}, "notes": ["Sites are numbered by element in the order of the structure's list, and are given only where an element's atoms differ by 0.05 e or more.", "A Bader charge is not an oxidation state: in a salt it's usually smaller, and in an alloy it also counts how the atoms share the space.", "Our own script averages the atoms' charges, and gives any maximum of the density on a bond between two like atoms of a non-metal or metalloid to those atoms.", "The remaining notes are on the crystal's structure and ground state.", "The gap in r²SCAN is typically 20 to 30% too narrow, by our tests."], "structure": {"cell": {"a": 4.793, "b": 8.76, "c": 9.998, "beta": 92.4}, "sites": [["Li", "8f", 0.2128, 0.1073, 0.426], ["Li", "8f", 0.2449, 0.3016, 0.1413], ["Cu", "8f", 0.2131, 0.4982, 0.3344], ["H", "4e", 0, 0.6118, 0.25], ["H", "4e", 0, 0.9776, 0.25], ["H", "8f", 0.1693, 0.3274, 0.3872], ["H", "8f", 0.1977, 0.1077, 0.0414]], "relaxed_in": "r²SCAN", "starting_structure": "a calculated one from the Alexandria database"}, "values": {"mean_charges_e": {"Li": 0.88, "Cu": 0.02, "H": -0.6}, "charges_of_unlike_sites_e": {"H1": -0.48, "H2": -0.53, "H3": -0.63, "H4": -0.65}, "mean_basin_volumes_Å3": {"Li": 3.6, "Cu": 16.4, "H": 9.6}}, "ground_state": {"method": "r²SCAN", "program": "our DFT code", "energy_above_hull_meV_per_atom": 14, "magnetic_order": "none"}, "run_times": {"this_property": ["Our DFT code, r²SCAN single point with Bader charges (24 atoms, 240 k-points): 9 s on 16 vCPUs (Intel Xeon)."]}}